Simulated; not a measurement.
{"formula": "K4MgBr6", "space_group": "R-3c", "property": "lattice thermal conductivity", "of": {"temperature_K": 300}, "method": {"name": "the phonons' Boltzmann equation with three-phonon, four-phonon and isotope scattering, and wave-like tunnelling between branches, on forces from r²SCAN+rVV10", "program": "The DFT code, phono3py 4.13 and FourPhonon 1.3, with our own scripts for the force constants", "known_error": "In our test of r²SCAN near 300 K on 7 crystals with such strongly damped phonons, it was typically a factor of 1.4 from the measured value, and mostly too low."}, "notes": ["The crystal is taken as perfectly ordered, and any mixing of its elements on one kind of site, as in a solid solution, would usually lower the conductivity, and greatly if their masses differ widely.", "The conductivity is a mean over directions, for the perfect lattice as it is at 0 K, whether or not that survives to this temperature.", "The force constants were fitted to the forces in 64 randomly displaced supercells, with Born charges found by perturbation theory with r²SCAN.", "The strongest bonds set the cubic forces' share, which says little of a loosely held atom.", "The carriers' medians are weighted by the heat that each mode carries, and that of the free path needn't be the product of the other two. These medians follow whichever modes still carry the heat, so more scattering can raise them.", "Branches are counted from the lowest at each wavevector.", "The phonons' mesh has 375 wavevectors, and a listed mode's share of the heat is that of all its equivalent wavevectors together. The modes nearest Γ also stand for the longer waves that the mesh misses, so their shares, and those of the lowest frequencies, depend on the mesh.", "Tunnelling between branches is in the conductivity, and is left out of the shares of the heat and of the medians.", "An element's sites are numbered in the order in which the structure lists them.", "Wavevectors q are in the reciprocal axes of the conventional cell.", "The remaining notes are on the crystal's structure and ground state.", "The gap of a halide in r²SCAN+rVV10 is typically 25 to 35% too narrow, by our tests."], "caution": "Some of these results are doubtful; see the notes after them.", "values": {"conductivity_W_per_m_K": 0.51, "conductivity_by_axis_W_per_m_K": {"a": 0.45, "b": 0.45, "c": 0.62}, "isotopically_pure_conductivity_W_per_m_K": 0.51, "conductivity_in_100_nm_grains_W_per_m_K": 0.46, "conductivity_by_axis_within_one_100_nm_grain_W_per_m_K": {"a": 0.41, "b": 0.41, "c": 0.56}, "frequency_below_which_heat_is_carried_in_100_nm_grains_cm-1": {"50%": 31, "90%": 85}, "percent_of_heat_by_the_lowest_three_branches_in_100_nm_grains": 58, "lattice_thermal_diffusivity_mm2_per_s": 0.4, "isochoric_heat_capacity_MJ_per_m3_K": 1.27, "heat_carriers": {"median_free_path_nm": 8.9, "median_speed_km_per_s": 1.7, "median_lifetime_ps": 4.3, "percent_of_heat_capacity_that_carries_half_the_heat": 0.72}, "frequency_below_which_heat_is_carried_cm-1": {"50%": 27, "90%": 79}, "percent_of_heat_by_frequency_cm-1": {"0 to 20": 33, "20 to 40": 39, "40 to 60": 12, "60 to 80": 6, "80 to 100": 3, "100 to 120": 2, "over 120": 4}, "percent_of_heat_by_branch": {"1": 20, "2": 24, "3": 19, "4": 8, "5": 6, "6": 1, "7 to 66": 22}, "modes_that_carry_the_most_heat": [{"branch": 3, "at": "q = (1/5, 0, 0)", "equivalent_wavevectors": 6, "frequency_cm-1": 19, "speed_km_per_s": 3.0, "lifetime_ps": 10, "percent_of_heat": 5.4}, {"branch": 3, "at": "q = (0, 0, 1/5)", "equivalent_wavevectors": 2, "frequency_cm-1": 15, "speed_km_per_s": 3.4, "lifetime_ps": 27, "percent_of_heat": 4.2}, {"branch": 2, "at": "q = (1/5, 0, 0)", "equivalent_wavevectors": 6, "frequency_cm-1": 12, "speed_km_per_s": 1.9, "lifetime_ps": 16, "percent_of_heat": 3.3}, {"branch": 3, "at": "q = (1/5, 0, 1/5)", "equivalent_wavevectors": 6, "frequency_cm-1": 24, "speed_km_per_s": 3.1, "lifetime_ps": 7.6, "percent_of_heat": 3.3}, {"branch": 1, "at": "q = (1/5, 0, 0)", "equivalent_wavevectors": 6, "frequency_cm-1": 10, "speed_km_per_s": 1.7, "lifetime_ps": 20, "percent_of_heat": 3.2}, {"branch": 2, "at": "q = (0, 1/5, 1/5)", "equivalent_wavevectors": 6, "frequency_cm-1": 14, "speed_km_per_s": 1.8, "lifetime_ps": 19, "percent_of_heat": 3.0}, {"branch": 3, "at": "q = (0, 1/5, 1/5)", "equivalent_wavevectors": 6, "frequency_cm-1": 24, "speed_km_per_s": 3.0, "lifetime_ps": 6.0, "percent_of_heat": 2.6}, {"branch": 1, "at": "q = (0, 1/5, 1/5)", "equivalent_wavevectors": 6, "frequency_cm-1": 13, "speed_km_per_s": 1.8, "lifetime_ps": 18, "percent_of_heat": 2.5}], "heat_capacity_weighted_anharmonic_linewidth_percent_of_frequency": 6.7, "cubic_forces_at_classical_thermal_displacements_percent_of_harmonic": 27, "four_phonon_percent_of_heat_carrying_phonons_scattering": 13, "tunnelling_percent_of_conductivity": 35}, "structure": {"cell": {"a": 12.495, "c": 15.454}, "sites": [["K", "6a", 0, 0, 0.25], ["K", "18e", 0.3777, 0, 0.25], ["Mg", "6b", 0, 0, 0], ["Br", "36f", 0.032, 0.1904, 0.3992]], "relaxed_in": "r²SCAN+rVV10", "starting_structure": "a calculated one from the Alexandria database"}, "ground_state": {"method": "r²SCAN+rVV10", "program": "dft", "energy_above_hull_meV_per_atom": 0, "magnetic_order": "none"}, "notes_on_the_results": {"notes": ["The conductivity would be 10% higher without four-phonon scattering, and unchanged in the relaxation-time approximation.", "Our own correction for the longest sound waves, which phono3py's mesh samples poorly, gives 9% of the conductivity.", "The grains' walls are taken to scatter every phonon. The conductivity in grains includes 0.18 W/(m K) of tunnelling, which was calculated again with the walls' scattering added to the modes' widths. The values by axis within one grain include tunnelling.", "Tunnelling isn't calculated again for the mean values without four-phonon scattering and with one isotope of each element, but is held at 0.18 W/(m K).", "By the fitted force constants, the lowest optical mode at Γ is 29 cm⁻¹, with 66% of its kinetic energy on Br and 34% on K (22% on K1 and 12% on K2); and the lowest mode of the waves that double the cell, at q = (1/2, 0, 1/2), is 29 cm⁻¹, moving the atoms mostly perpendicular to c, with 73% of its kinetic energy on Br and 25% on K (14% on K2 and 11% on K1). Under 40 cm⁻¹ the fit can be off by tens of cm⁻¹, and can hide a weak instability. A mode can be low because its atoms are heavy, so these shares needn't show which atom is held most loosely.", "At 300 K its phonons are strongly damped. Heat then also shifts their frequencies, which is left out, and can change the value by a third or more.", "A separate calculation of its harmonic spectrum, by frozen waves, found no imaginary mode at its own wavevectors."]}, "run_times": {"this_property": ["Drawing of randomly displaced supercells: 2 s on 4 vCPUs (AMD EPYC).", "r²SCAN+rVV10 single point, 66 runs: from 5 s (66 atoms, 2 k-points) to 30 s (88 atoms, 2 k-points) on 16 vCPUs, summing to 15 min.", "r²SCAN+rVV10 single point, 2 runs (66 atoms, 1 k-point): 22 s each on 4 vCPUs (Intel Xeon).", "r²SCAN DFPT permittivity and Born charges with their ground state (22 atoms, 3×3×3 k-mesh, further k-points of its own for the field's response): 36 s on 16 vCPUs (Intel Xeon).", "phono3py and FourPhonon, phonon Boltzmann transport with three-phonon scattering and randomly sampled four-phonon processes, after a fit of force constants to given forces (22 atoms, 375 three-phonon q-points): 6.2 min on 16 vCPUs (AMD EPYC).", "Together these used 5.8 vCPU-hours."]}}